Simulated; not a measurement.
{"formula": "AlIrO4", "space_group": "Cmmm", "property": "band gap", "method": {"name": "HSE06, without phonons or spin–orbit coupling", "program": "The DFT code (and the DFT code for the ground state's spin–orbit coupling)", "known_error": "In our one test on a magnet of a 4d or 5d metal HSE06's gap was about 2 eV wider than the measured one, and in 44 magnetic insulators of 3d metals it missed by 0.7 eV on average."}, "notes": ["Whether the gap is direct is judged in the zone of the magnetic cell, which is twice as large as the crystal's primitive cell and folds its bands.", "HSE06 with spin–orbit coupling isn't set up here for magnets.", "Spin–orbit coupling, which is left out, may change this gap.", "An atomic sphere holds only a third to three quarters of a 4d or 5d ion's spin.", "The remaining notes are on the crystal's structure and ground state.", "The ground state's two gaps alone don't show whether spin–orbit coupling has inverted the bands.", "Without a U, r²SCAN can turn an insulating oxide or halide with moments into a metal.", "The magnetic orders were compared without spin–orbit coupling, which is strong on Ir, and can change which is lowest.", "r²SCAN can give a metal moments that are too large, or that the real one lacks, and can choose the wrong order."], "caution": "Some of these results are doubtful; see the notes after them.", "values": {"band_gap_eV": 1.11, "gap_type": "direct", "least_direct_gap_eV": 1.11, "band_gap_with_spin_orbit_eV": null, "sizes_of_the_largest_moments_within_atomic_spheres_μB": {"Ir": 0.85, "O": 0.15}}, "structure": {"cell": {"a": 6.226, "b": 6.291, "c": 3.018}, "sites": [["Al", "2a", 0, 0, 0], ["Ir", "2c", 0.5, 0, 0.5], ["O", "4h", 0.1907, 0, 0.5], ["O", "4i", 0, 0.3019, 0]], "relaxed_in": "r²SCAN", "starting_structure": "a calculated one, made by putting other elements into a structure from the Materials Project or the Crystallography Open Database and relaxing it with the learned potential PET-OMat"}, "ground_state": {"method": "r²SCAN", "program": "The DFT code, and the DFT code for spin–orbit coupling, in r²SCAN's locally collinear form", "energy_above_hull_meV_per_atom": 41, "band_gap_eV": 0.0, "band_gap_with_spin_orbit_eV": 0.23, "magnetic_order": "antiferromagnetic"}, "notes_on_the_results": {"notes": ["HSE06 can hold up moments and open a false gap in a compound of a 4d or 5d metal that is really a metal, as many ruthenates and molybdates are.", "The structure was relaxed as a metal's, since r²SCAN leaves it no gap.", "The remaining notes are on the crystal's structure and ground state.", "The crystal lies 41 meV per atom above another structure of this formula, one from Alexandria in space group I4_1md.", "By the formula's charges, its Ir has four 5d electrons, and in an octahedron spin–orbit coupling usually leaves such an ion with no moment (J = 0). So the real crystal may well have no moments on Ir, and no order of them. In our tests K₂OsBr₆ and Ba₂YIrO₆ kept their moments even with the coupling, though both are really non-magnetic (Warzanowski et al., doi:10.1103/PhysRevB.108.125120, 2023; and Hammerath et al., arXiv:1707.06027, 2017).", "The run with the coupling has a gap of 0.23 eV, and the ground state has none without it, where one under 0.05 eV counts as none.", "With spin–orbit coupling, Ir's spin density can point many ways within each atom, and r²SCAN has no unique form for that. The run with it takes the locally collinear form, which follows the spin's direction at each point. The gap and Ir's spin can depend strongly on that choice, and on the code. The projected form, which is the DFT code's default and takes only the spin along one axis, tends to give narrower gaps, and the multicollinear form wider ones. None is known to be the most accurate."]}, "run_times": {"this_property": ["HSE06 single point with band energies, 2 runs (12 atoms, 108 k-points, spin-polarised): 31 s (bands at 8 k-points) and 33 s (bands at 4 k-points) on 16 vCPUs (AMD EPYC)."]}}